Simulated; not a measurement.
{"formula": "Sc3Ru2Rh", "space_group": "P4/mmm", "property": "plasma frequency and Fermi velocity", "method": {"name": "r²SCAN", "program": "The DFT code and BoltzTraP2 26.3.1", "known_error": "In our tests on 28 metals, its plasma frequencies missed the measured ones by 13% in the median and were mostly too high, most of all in the magnets Fe and FeSn, at 1.7 and 2.6 times the measured."}, "notes": ["BoltzTraP2 interpolated the bands from 484 irreducible k-points. The sums over the Fermi surface are at 300 K, without spin–orbit coupling. The plasma frequency is Drude's, unscreened. All electrons are taken to have one mean free path λ, which isn't calculated. Correlations that make electrons heavier are left out."], "structure": {"cell": {"a": 3.199, "c": 9.585}, "sites": [["Sc", "1a", 0, 0, 0], ["Sc", "2g", 0, 0, 0.3294], ["Ru", "2h", 0.5, 0.5, 0.1677], ["Rh", "1d", 0.5, 0.5, 0.5]], "relaxed_in": "r²SCAN", "starting_structure": "a calculated one from the Open Quantum Materials Database"}, "values": {"plasma_frequency_eV": 6.1, "rms_fermi_velocity_1e5_m_per_s": 6.64, "resistivity_times_mean_free_path_1e-16_ohm_m2": 9.36, "lowest_plasma_frequency_eV": 5.92, "highest_plasma_frequency_eV": 6.19, "resistivity_times_mean_free_path_along_best_axis_1e-16_ohm_m2": 8.93, "resistivity_times_mean_free_path_along_worst_axis_1e-16_ohm_m2": 10.4}, "ground_state": {"method": "r²SCAN", "program": "dft", "energy_above_hull_meV_per_atom": 1, "magnetic_order": "none"}, "notes_on_the_results": {"notes": ["The plasma frequency is 6.19 eV in the ab plane and 5.92 along c, with a root mean square of 6.10. On their own k-mesh, these sums have 0.53 states per eV and atom at the Fermi level.", "The resistivity times λ is 8.93 × 10⁻¹⁶ Ω m² in the ab plane and 10.4 along c, with a harmonic mean of 9.36."]}, "run_times": {"this_property": ["r²SCAN single point with band energies, 4 runs (6 atoms, 432 k-points): from 9 s (bands at 84 k-points) to 31 s (bands at 320 k-points) on 4 vCPUs (AMD EPYC), summing to 84 s.", "r²SCAN single point with band energies (6 atoms, 432 k-points, bands at 484 k-points): 11 s on 16 vCPUs (AMD EPYC).", "BoltzTraP2, band interpolation and Boltzmann transport, 3 runs (6 atoms, 7 bands): from 17 s (216 irreducible k-points) to 21 s (484 irreducible k-points) on 4 vCPUs (AMD EPYC), summing to 58 s.", "Together these used 12 vCPU-minutes."]}}